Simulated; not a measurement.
{"formula": "SrCo4Al8", "space_group": "I4/mmm", "property": "electric field gradients and quadrupole couplings", "method": {"name": "r²SCAN", "program": "dft", "known_error": "In our tests on 74 crystals, none a known magnet or with a U, 83 quadrupole couplings lay typically 10% from the measured ones, but small ones can be far off, and in four salts with nearly degenerate d orbitals Fe's Mössbauer splittings were mostly 1.6 to 3 times too large."}, "notes": ["The gradients are for atoms at rest. Vzz is the tensor's principal value of largest size. A coupling is the size of eQVzz/h, for the isotope's tabulated quadrupole moment Q (Stone, IAEA, INDC(NDS)-0833, 2021). A site's number counts its element's sites in the structure's order.", "The gradients are those of the magnetic state, whose order, uneven filling of the orbitals or slight distortion can give a site a gradient or an asymmetry that the structure's symmetry forbids. Where it makes a site's atoms differ, the largest is given. An NQR line leaves out the hyperfine field of that order, which would split it.", "The remaining notes are on the crystal's structure and ground state.", "r²SCAN puts the magnetic metals Cr, Fe and Co too low in energy beside many of their compounds, so one that has been made can seem unstable, most of all where that element is among its competing phases.", "r²SCAN can give a metal moments that are too large, or that the real one lacks, and can choose the wrong order."], "caution": "Some of these results are doubtful; see the notes after them.", "values": {"sites": {"Sr": {"Vzz_1e21_V_per_m2": 2.5, "asymmetry": 0.0, "isotope": "87Sr", "quadrupole_coupling_size_MHz": 18.4, "highest_NQR_line_MHz": 3.07}, "Co": {"Vzz_1e21_V_per_m2": -2.22, "asymmetry": 0.89, "isotope": "59Co", "quadrupole_coupling_size_MHz": 22.5, "highest_NQR_line_MHz": 4.42}, "Al1": {"Vzz_1e21_V_per_m2": 1.69, "asymmetry": 0.45, "Vzz_axis": "along c", "isotope": "27Al", "quadrupole_coupling_size_MHz": 5.99, "highest_NQR_line_MHz": 1.73}, "Al2": {"Vzz_1e21_V_per_m2": 2.53, "asymmetry": 0.65, "Vzz_axis": "at right angles to c", "isotope": "27Al", "quadrupole_coupling_size_MHz": 8.96, "highest_NQR_line_MHz": 2.51}}}, "structure": {"cell": {"a": 8.763, "c": 4.972}, "sites": [["Sr", "2a", 0, 0, 0], ["Co", "8f", 0.25, 0.25, 0.25], ["Al", "8i", 0.3469, 0, 0], ["Al", "8j", 0.2749, 0.5, 0]], "relaxed_in": "r²SCAN", "starting_structure": "a guess, made by putting other elements into a known structure and scaling its cell"}, "ground_state": {"method": "r²SCAN", "program": "dft", "energy_above_hull_meV_per_atom": 125, "magnetic_order": "ferromagnetic", "kind_of_order_is_decided_in_this_method": false}, "notes_on_the_results": {"notes": ["By Löwdin's projections, Al1's p orbital along the axis of Vzz holds 0.68 electrons, and the two across it 0.81 each on average; Al2's p orbital along the axis of Vzz holds 0.66 electrons, and the two across it 0.82 each on average. These counts move charge from anions to cations, so they compare only between sites with like neighbours, and to about 0.03 electron. In our tests an imbalance of under 0.2 electron followed the gradient poorly.", "At Sr and Co, a coarser mesh of k-points may change the gradient by up to a quarter, or by 0.04 × 10²¹ V/m² where it is small.", "Where the asymmetry is near 1, Vzz's sign and axis say little.", "The remaining notes are on the crystal's structure and ground state.", "The magnetic order is undecided, since the lowest states are too close to rank with confidence."]}, "run_times": {"this_property": ["r²SCAN single point with electric field gradients, 2 runs (13 atoms, spin-polarised): 19 s (500 k-points) and 43 s (1,215 k-points) on 16 vCPUs (AMD EPYC).", "r²SCAN single point (13 atoms, 500 k-points, spin-polarised): 22 s on 16 vCPUs (AMD EPYC).", "Together these used 22 vCPU-minutes."]}}